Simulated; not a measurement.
{"formula": "K3Cu2InF9", "space_group": "C2/m", "property": "magnetocrystalline anisotropy and orbital moments", "method": {"name": "r²SCAN with spin–orbit coupling, by second variation with a local stand-in for r²SCAN's exchange–correlation kernel in the spins' response", "program": "dft", "known_error": "On 20 ferromagnetic metals in our tests, given their measured structures and orders, it had the measured easy direction for 15 and the anisotropy constant within a factor of two for 10, but another order can reverse its sign."}, "notes": ["These values belong to the calculated collinear order, which may well not be the real one, and another order would have others.", "The finest k-mesh has 1,440 points, with 125 empty bands and a smearing of 0.1 eV.", "An element's sites are numbered as they come in the structure.", "The remaining notes are on the crystal's structure and ground state.", "r²SCAN+U can choose the wrong magnetic order, or give one to a crystal that really has none.", "With a U, an order of the d orbitals can distort a crystal far more than it really does."], "caution": "The crystal's structure or ground state is in some doubt; see the notes after the results.", "values": {"anisotropy_constant_MJ_per_m3": null}, "structure": {"cell": {"a": 9.994, "b": 5.964, "c": 7.3, "beta": 92.47}, "sites": [["K", "2a", 0, 0, 0], ["K", "4i", 0.3299, 0, 0.2987], ["Cu", "4i", 0.3363, 0, 0.8423], ["In", "2c", 0, 0, 0.5], ["F", "2b", 0, 0.5, 0], ["F", "4e", 0.25, 0.25, 0], ["F", "4i", 0.1838, 0, 0.6469], ["F", "8j", 0.0689, 0.2432, 0.3261]], "relaxed_in": "r²SCAN+U (U = 3 eV on Cu)", "starting_structure": "a calculated one from the Alexandria database"}, "ground_state": {"method": "r²SCAN+U", "program": "dft", "energy_above_hull_meV_per_atom": 54, "magnetic_order": "ferromagnetic", "kind_of_order_is_decided_in_this_method": false}, "notes_on_the_results": {"notes": ["None of the figures below is given as a value, since it is an oxide or a halide that comes out as a metal, which is often false and then spoils the anisotropy.", "Spin–orbit coupling is added to the collinear state by second variation. In r²SCAN the spin moments within atomic spheres are Cu 0.42, F1 0.06 μB. This calculation leaves out the U, so its moments and gap differ from the ground state's. The net spin moment gives μ₀M = 0.05 T.", "The easiest direction comes out as [0.94 0 1]. Spins along [−0.55 0 1] cost 0.47 meV per magnetic atom more, and along b, the hardest, 0.47. The barrier between the first two is K = 0.69 MJ/m³.", "Orbital moments within atomic spheres, in second variation, with the spins along [0.94 0 1] and then along [−0.55 0 1], and positive where parallel to the atom's spin: Cu 0.018 and 0.069; F1 0.000 and −0.003 μB.", "The remaining notes are on the crystal's structure and ground state.", "The crystal's relaxation began in space group P-3m1 with 15 atoms in the primitive cell, and didn't keep that symmetry.", "The lowest calculated mixture of competing phases rests on the fitted energy of Cu, with which that metal's compounds are usually off by 0.1 eV for each of its atoms, and seldom by over 0.3. Alloys and other metal-rich compounds of Cu are left out in r²SCAN+U, and one of them might lower the mixture.", "The magnetic order is undecided, since the lowest states are too close to rank with confidence.", "The crystal comes out as a metal with its U, which suits insulators: a U favours moments, and an order of charges or orbitals that would open a gap can be missed."]}, "run_times": {"this_property": ["r²SCAN single point with force-theorem magnetic anisotropy, 2 runs (15 atoms, 180 k-points, spin-polarised): 45 s and 4.8 min (1,440-point k-mesh for the non-self-consistent bands) on 16 vCPUs (Intel Xeon).", "pymatgen, Ewald sums of magnetic dipoles: 2 s on 4 vCPUs (AMD EPYC).", "Together these used 89 vCPU-minutes."]}}